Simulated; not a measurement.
{"material": "amorphous Sr₀.₉Si₀.₁O₀.₉₄N₀.₁ on monolayer WS₂", "family": "amorphous insulators on monolayer channels", "design": {"channel": "WS2", "host": "Sr", "guest": "Si", "share": 0.1, "nitrogen": 0.1}, "what": "one periodic stack of amorphous Sr₀.₉Si₀.₁O₀.₉₄N₀.₁ and monolayer WS₂, with two interfaces", "formula": "Sr49W12H8N6O56S24Si6", "method": "A stack is periodic, with one perfect trigonal prismatic sheet of 12 formula units between the two faces of a film of the insulator. The film was melted and quenched alone by the learned potential PET-MAD, with every mass set to 25 u, and four hydrogens on each face, which extra anions balance (two H₂O in an oxide). Restraints kept it within 21 Å, the anions apart, and each hydrogen on an anion near its face. That potential, with D3's dispersion, laid the sheet on the film and set the stack's height. Then r²SCAN+rVV10 relaxed its atoms for up to about eight steps at Γ, and r²SCAN at one other k-point lined up the sheet and the film's middle by the potentials at their atoms. The insulator's edges are medians over 5 cells of the glass alone, which PET-MAD quenched and r²SCAN relaxed. They are from PBE0 with 1/ε∞ of exact exchange, in one snapshot of PET-MAD's zero-point and 300 K vibrations. The sheet is cut from the 2H crystal, as r²SCAN+rVV10 relaxes that. Its edges are the free sheet's in HSE06, each moved as spin–orbit coupling moves r²SCAN's. The code is our DFT code, but for the crystal, the spin–orbit shifts and the glass's ε∞, which are VASP's.", "check_against_measurements": {"summary": "This method failed its check, against 20 barriers for holes by photoemission on MoS₂ and WS₂ of one or more layers. A change of insulator was 1.31 eV off (root mean square), where 0.5 was allowed and predicting no change gives 1.28. The values were 1.0 eV off, and the worst, one each of TiO₂ and ZnO, 2.5 eV. Three changes of channel on silica were 0.95 eV off, against 0.57. Six conduction edges by internal photoemission were from 0.4 eV too low to 1.4 eV too high. These figures are from before hydrogen was tethered to the anions in the melt. The channel's gap, which the barrier for electrons subtracts, is unchecked, as are the density, the permittivity and the bonds.", "properties": {}}, "caveats": ["The barriers rest on the dipoles of the film's faces, which the potential and the assumed amount of hydrogen set, and the standard errors leave that out. The potential feels no long-range field, and nothing keeps a film unpolarised. So a stack's barriers are for the film's middle, between faces whose own can differ by 2 eV. An insulator that is grown on a sheet may meet it quite differently, and its screening of the sheet's gap isn't included.", "A stack has a gap if r²SCAN gives it over 0.3 eV at its one k-point. The others are averaged in, and the mean is unsound if they are the majority.", "By our own rule, a cell is partly crystallised if its cations' strongest Bragg peak is over half a perfect crystal's. Glassy ones have 0.15 to 0.4 of it, and some lie between.", "The hybrid's gaps of these glasses can miss those of real films by about 2 eV either way. Silica's is 9.9 eV against a measured 8.9 (Afanas'ev and Stesmans, 2000).", "The quick quench leaves defects in some films, such as molecules of water, or silicon with under four anions."], "this_stack": {"electron_barrier_ev": null, "hole_barrier_ev": null, "r2scan_gap_at_one_k_point_ev": 0.07}, "mean_of_all_stacks": {"electron_barrier_ev": null, "hole_barrier_ev": null, "percent_with_a_gap": 12.5}, "partly_crystallised": false, "strongest_bragg_peak_of_the_cations": 0.216, "closest_pair_across_without_hydrogen": {"atoms": "S–O", "angstrom": 2.97}, "hydrogens_on_no_anion": 0, "oxygens_with_two_or_more_hydrogens": 0, "silicons_with_under_four_anions": 0, "quench_ps": 13.8, "structure_from_learned_potential": {"lattice_angstrom": [[10.97, 0.0, 0.0], [-5.485, 9.5, 0.0], [0.0, 0.0, 27.405]], "sites_fractional": [["W", 0.192, 0.6668, 0.0418], ["S", 0.8584, 0.3331, 0.9859], ["S", 0.859, 0.334, 0.1002], ["W", 0.3597, 0.0013, 0.0434], ["S", 0.0247, 0.6674, 0.9853], ["S", 0.0273, 0.6672, 0.0988], ["W", 0.1917, 0.1672, 0.0442], ["S", 0.8597, 0.8346, 0.9868], ["S", 0.8593, 0.8336, 0.1007], ["W", 0.3584, 0.5004, 0.0432], ["S", 0.0258, 0.1664, 0.9866], ["S", 0.0244, 0.1674, 0.1005], ["W", 0.5272, 0.8356, 0.0419], ["S", 0.1916, 0.4992, 0.9857], ["S", 0.1922, 0.5019, 0.0998], ["W", 0.5249, 0.3334, 0.0438], ["S", 0.1934, 0.0019, 0.9874], ["S", 0.1925, 0.9997, 0.101], ["W", 0.6935, 0.6678, 0.0433], ["S", 0.3578, 0.3331, 0.9869], ["S", 0.3587, 0.3348, 0.1006], ["W", 0.8581, 0.0004, 0.0435], ["S", 0.5265, 0.6669, 0.9857], ["S", 0.5268, 0.669, 0.0988], ["W", 0.6922, 0.1667, 0.0432], ["S", 0.3588, 0.8348, 0.985], ["S", 0.3596, 0.8326, 0.0986], ["W", 0.8604, 0.5001, 0.043], ["S", 0.5257, 0.1682, 0.9861], ["S", 0.5254, 0.1669, 0.1006], ["W", 0.0259, 0.8335, 0.0434], ["S", 0.6936, 0.5001, 0.987], ["S", 0.6934, 0.5006, 0.0999], ["W", 0.025, 0.3334, 0.0431], ["S", 0.6937, 0.0019, 0.9854], ["S", 0.6908, 0.9997, 0.1002], ["O", 0.9575, 0.4706, 0.863], ["O", 0.0184, 0.3818, 0.7826], ["O", 0.5068, 0.0929, 0.6215], ["Sr", 0.4088, 0.677, 0.1991], ["Sr", 0.2482, 0.5567, 0.7435], ["O", 0.6046, 0.8077, 0.6089], ["Sr", 0.3863, 0.0037, 0.8817], ["Si", 0.722, 0.5773, 0.543], ["O", 0.8142, 0.1326, 0.5584], ["Sr", 0.5243, 0.0906, 0.4331], ["O", 0.9223, 0.1409, 0.6726], ["Sr", 0.2438, 0.1367, 0.4681], ["O", 0.5487, 0.4683, 0.8861], ["O", 0.004, 0.642, 0.2091], ["O", 0.6642, 0.6458, 0.5035], ["O", 0.7369, 0.5749, 0.7023], ["Si", 0.8543, 0.4682, 0.4495], ["Sr", 0.8407, 0.7039, 0.3429], ["Sr", 0.6669, 0.2485, 0.5577], ["Sr", 0.9172, 0.9829, 0.612], ["Sr", 0.1086, 0.8884, 0.2326], ["Sr", 0.5929, 0.3422, 0.6583], ["Sr", 0.9917, 0.3312, 0.6182], ["O", 0.3945, 0.1915, 0.396], ["Sr", 0.2609, 0.0529, 0.6035], ["O", 0.5246, 0.5277, 0.2215], ["O", 0.5673, 0.831, 0.2626], ["O", 0.846, 0.8029, 0.252], ["O", 0.3596, 0.2741, 0.6396], ["O", 0.6021, 0.4536, 0.5747], ["Sr", 0.0623, 0.1093, 0.8696], ["O", 0.3083, 0.8449, 0.2109], ["Si", 0.1332, 0.3197, 0.2706], ["Sr", 0.0378, 0.6019, 0.5473], ["O", 0.2938, 0.6467, 0.3806], ["Sr", 0.8574, 0.222, 0.3778], ["N", 0.9987, 0.2993, 0.3063], ["Sr", 0.7582, 0.7544, 0.8759], ["Sr", 0.6019, 0.5501, 0.7819], ["O", 0.908, 0.6107, 0.4179], ["Sr", 0.5871, 0.3238, 0.3322], ["Sr", 0.1626, 0.766, 0.3992], ["O", 0.2125, 0.4784, 0.2433], ["Sr", 0.3705, 0.9087, 0.5381], ["O", 0.3152, 0.3935, 0.4694], ["O", 0.2035, 0.4602, 0.6635], ["Sr", 0.2889, 0.604, 0.4726], ["Sr", 0.7548, 0.5584, 0.2174], ["Sr", 0.6486, 0.0111, 0.6625], ["O", 0.3718, 0.4236, 0.7502], ["Sr", 0.4307, 0.9391, 0.2931], ["O", 0.671, 0.1515, 0.7408], ["O", 0.0557, 0.939, 0.4078], ["Sr", 0.3648, 0.5443, 0.8833], ["Sr", 0.2833, 0.8945, 0.7051], ["Sr", 0.9405, 0.8544, 0.7425], ["N", 0.093, 0.1703, 0.2339], ["O", 0.0539, 0.8799, 0.8846], ["Sr", 0.3297, 0.2151, 0.791], ["O", 0.7268, 0.8619, 0.7313], ["O", 0.9774, 0.4334, 0.4632], ["O", 0.4873, 0.8532, 0.4745], ["Sr", 0.9343, 0.7964, 0.4796], ["Sr", 0.9571, 0.6751, 0.6502], ["O", 0.0824, 0.0845, 0.7804], ["Sr", 0.2156, 0.0907, 0.3349], ["O", 0.2714, 0.3285, 0.3016], ["O", 0.0681, 0.7006, 0.7382], ["Si", 0.0742, 0.4417, 0.8381], ["N", 0.621, 0.1156, 0.8427], ["O", 0.8479, 0.4321, 0.6166], ["Sr", 0.2477, 0.4056, 0.3815], ["Sr", 0.8545, 0.4691, 0.7528], ["Sr", 0.8858, 0.1294, 0.7615], ["O", 0.8625, 0.7047, 0.5683], ["Sr", 0.5489, 0.4466, 0.4432], ["O", 0.1266, 0.3492, 0.8679], ["O", 0.1259, 0.1352, 0.5513], ["Si", 0.9503, 0.0085, 0.4069], ["O", 0.3238, 0.1822, 0.8794], ["Sr", 0.0704, 0.7155, 0.8293], ["O", 0.7222, 0.3344, 0.4235], ["O", 0.4218, 0.7797, 0.7058], ["O", 0.8132, 0.9967, 0.8476], ["Sr", 0.8217, 0.022, 0.2755], ["Sr", 0.1852, 0.2461, 0.6939], ["O", 0.0705, 0.9421, 0.665], ["Sr", 0.0431, 0.5473, 0.2852], ["Sr", 0.7188, 0.3793, 0.8722], ["O", 0.1974, 0.7821, 0.6082], ["O", 0.6171, 0.0493, 0.3582], ["Si", 0.5753, 0.1536, 0.7869], ["O", 0.1971, 0.5082, 0.5532], ["O", 0.0604, 0.1804, 0.4081], ["O", 0.7922, 0.497, 0.5037], ["O", 0.8645, 0.9616, 0.3547], ["O", 0.4091, 0.1472, 0.2754], ["O", 0.8015, 0.4997, 0.2948], ["O", 0.5488, 0.696, 0.8349], ["O", 0.1619, 0.7941, 0.4888], ["O", 0.827, 0.6275, 0.8196], ["O", 0.1467, 0.8314, 0.3136], ["Sr", 0.585, 0.6716, 0.6787], ["Sr", 0.6043, 0.8267, 0.3963], ["N", 0.4006, 0.0237, 0.7861], ["Sr", 0.3315, 0.6724, 0.6222], ["O", 0.2168, 0.6016, 0.8326], ["Sr", 0.6757, 0.8809, 0.5246], ["Sr", 0.0003, 0.2216, 0.499], ["Sr", 0.3628, 0.2855, 0.2198], ["Sr", 0.3365, 0.3812, 0.5652], ["O", 0.4383, 0.1358, 0.51], ["N", 0.8423, 0.9643, 0.4549], ["N", 0.5857, 0.5785, 0.3695], ["O", 0.6013, 0.3175, 0.7874], ["Sr", 0.5591, 0.8713, 0.7856], ["Sr", 0.466, 0.5926, 0.298], ["H", 0.069, 0.6482, 0.1845], ["H", 0.7493, 0.7787, 0.2452], ["H", 0.3671, 0.915, 0.1875], ["H", 0.0503, 0.1685, 0.2005], ["H", 0.5402, 0.4467, 0.9204], ["H", 0.0582, 0.8642, 0.9189], ["H", 0.7529, 0.0346, 0.8573], ["H", 0.3944, 0.2774, 0.8882]]}, "structure_after_r2scan": {"lattice_angstrom": [[10.97, 0.0, 0.0], [-5.485, 9.5, 0.0], [0.0, 0.0, 27.405]], "sites_fractional": [["W", 0.2333, 0.7003, 0.0429], ["S", 0.8975, 0.3612, 0.9867], ["S", 0.8971, 0.3616, 0.1017], ["W", 0.414, 0.0522, 0.0441], ["S", 0.0632, 0.6938, 0.9864], ["S", 0.0658, 0.6948, 0.1], ["W", 0.2309, 0.1957, 0.0456], ["S", 0.8994, 0.8636, 0.9851], ["S", 0.899, 0.8618, 0.1038], ["W", 0.403, 0.5292, 0.0444], ["S", 0.0655, 0.1943, 0.9872], ["S", 0.0635, 0.1953, 0.1023], ["W", 0.5712, 0.8687, 0.0431], ["S", 0.2335, 0.5294, 0.9879], ["S", 0.2326, 0.5308, 0.0994], ["W", 0.5497, 0.3307, 0.0444], ["S", 0.2298, 0.0308, 0.9881], ["S", 0.2308, 0.0281, 0.1029], ["W", 0.7356, 0.7003, 0.0441], ["S", 0.3925, 0.3569, 0.9876], ["S", 0.3971, 0.3603, 0.1029], ["W", 0.8991, 0.0264, 0.0446], ["S", 0.5668, 0.6982, 0.9867], ["S", 0.5686, 0.7008, 0.1007], ["W", 0.7267, 0.196, 0.0441], ["S", 0.403, 0.8719, 0.9864], ["S", 0.4034, 0.8707, 0.0991], ["W", 0.899, 0.5265, 0.044], ["S", 0.5718, 0.1959, 0.9799], ["S", 0.5697, 0.1941, 0.1078], ["W", 0.0599, 0.8584, 0.0443], ["S", 0.7263, 0.5197, 0.9888], ["S", 0.7243, 0.5194, 0.0992], ["W", 0.0627, 0.36, 0.0441], ["S", 0.7348, 0.0315, 0.9858], ["S", 0.7325, 0.0302, 0.1017], ["O", 0.967, 0.4808, 0.8765], ["O", 0.9831, 0.3819, 0.7897], ["O", 0.4891, 0.0926, 0.6296], ["Sr", 0.3949, 0.6576, 0.1985], ["Sr", 0.2386, 0.5566, 0.7469], ["O", 0.5946, 0.8032, 0.6104], ["Sr", 0.3728, 0.0243, 0.8911], ["Si", 0.7097, 0.5612, 0.5416], ["O", 0.7948, 0.1225, 0.5623], ["Sr", 0.5047, 0.0744, 0.4342], ["O", 0.9174, 0.1332, 0.6719], ["Sr", 0.2256, 0.1266, 0.4656], ["O", 0.5669, 0.4751, 0.8923], ["O", 0.9788, 0.627, 0.2037], ["O", 0.644, 0.6244, 0.5035], ["O", 0.7424, 0.5943, 0.702], ["Si", 0.8386, 0.4504, 0.4504], ["Sr", 0.8236, 0.6891, 0.3405], ["Sr", 0.642, 0.2336, 0.5594], ["Sr", 0.9136, 0.9827, 0.609], ["Sr", 0.0856, 0.8728, 0.232], ["Sr", 0.5802, 0.3498, 0.6593], ["Sr", 0.9772, 0.3246, 0.6175], ["O", 0.3805, 0.1774, 0.3954], ["Sr", 0.2589, 0.0618, 0.6005], ["O", 0.5049, 0.5118, 0.2202], ["O", 0.5455, 0.8113, 0.264], ["O", 0.8201, 0.7851, 0.2524], ["O", 0.3479, 0.284, 0.6366], ["O", 0.596, 0.4392, 0.5755], ["Sr", 0.058, 0.0992, 0.8705], ["O", 0.278, 0.8123, 0.2107], ["Si", 0.1176, 0.3047, 0.2714], ["Sr", 0.0281, 0.5898, 0.5446], ["O", 0.2869, 0.6463, 0.3804], ["Sr", 0.839, 0.2045, 0.3769], ["N", 0.9848, 0.2894, 0.3073], ["Sr", 0.738, 0.7457, 0.8815], ["Sr", 0.6125, 0.5634, 0.7795], ["O", 0.8807, 0.5898, 0.4181], ["Sr", 0.5714, 0.2724, 0.3283], ["Sr", 0.1355, 0.7442, 0.3969], ["O", 0.196, 0.4596, 0.2419], ["Sr", 0.3459, 0.8885, 0.5371], ["O", 0.3039, 0.3836, 0.4666], ["O", 0.1682, 0.4552, 0.6704], ["Sr", 0.2818, 0.5971, 0.4704], ["Sr", 0.7342, 0.5442, 0.2159], ["Sr", 0.6483, 0.0157, 0.6582], ["O", 0.3747, 0.4311, 0.7485], ["Sr", 0.3963, 0.9056, 0.293], ["O", 0.6838, 0.1625, 0.7346], ["O", 0.0354, 0.9245, 0.406], ["Sr", 0.353, 0.5118, 0.8825], ["Sr", 0.2804, 0.8903, 0.6965], ["Sr", 0.9384, 0.8495, 0.7413], ["N", 0.0764, 0.1506, 0.2373], ["O", 0.1094, 0.8976, 0.8825], ["Sr", 0.3275, 0.2211, 0.7863], ["O", 0.7233, 0.8603, 0.7381], ["O", 0.9705, 0.4274, 0.4636], ["O", 0.4734, 0.844, 0.4756], ["Sr", 0.9146, 0.7799, 0.477], ["Sr", 0.9512, 0.6815, 0.6455], ["O", 0.0817, 0.0834, 0.7799], ["Sr", 0.1951, 0.0778, 0.3338], ["O", 0.2567, 0.3168, 0.3031], ["O", 0.0708, 0.703, 0.7365], ["Si", 0.0614, 0.4372, 0.8434], ["N", 0.5712, 0.0922, 0.832], ["O", 0.8327, 0.4206, 0.6333], ["Sr", 0.2174, 0.3955, 0.3803], ["Sr", 0.8623, 0.4613, 0.7325], ["Sr", 0.883, 0.1228, 0.7615], ["O", 0.852, 0.6906, 0.5657], ["Sr", 0.5358, 0.4348, 0.4371], ["O", 0.106, 0.3307, 0.867], ["O", 0.1126, 0.1339, 0.5511], ["Si", 0.9322, 0.9963, 0.4072], ["O", 0.3285, 0.2144, 0.8745], ["Sr", 0.0655, 0.7058, 0.8272], ["O", 0.7083, 0.3114, 0.4265], ["O", 0.4148, 0.7754, 0.7077], ["O", 0.8049, 0.9957, 0.849], ["Sr", 0.8013, 0.0076, 0.2749], ["Sr", 0.1749, 0.2477, 0.6914], ["O", 0.0709, 0.944, 0.6638], ["Sr", 0.0176, 0.5259, 0.2791], ["Sr", 0.7334, 0.4014, 0.8658], ["O", 0.1906, 0.7734, 0.6091], ["O", 0.5932, 0.0502, 0.3543], ["Si", 0.5901, 0.1729, 0.7767], ["O", 0.1938, 0.5063, 0.5537], ["O", 0.044, 0.168, 0.4089], ["O", 0.7796, 0.4781, 0.5054], ["O", 0.8425, 0.955, 0.3558], ["O", 0.3776, 0.1172, 0.2735], ["O", 0.7753, 0.4772, 0.2935], ["O", 0.5373, 0.6825, 0.8373], ["O", 0.1432, 0.7747, 0.4873], ["O", 0.8243, 0.6342, 0.8259], ["O", 0.1163, 0.8079, 0.3125], ["Sr", 0.5806, 0.6806, 0.6816], ["Sr", 0.5857, 0.8171, 0.3939], ["N", 0.4266, 0.0351, 0.7931], ["Sr", 0.3167, 0.654, 0.6238], ["O", 0.2102, 0.5884, 0.8343], ["Sr", 0.6579, 0.862, 0.5245], ["Sr", 0.9774, 0.205, 0.4983], ["Sr", 0.3422, 0.2682, 0.2189], ["Sr", 0.3325, 0.3781, 0.5575], ["O", 0.4138, 0.12, 0.5141], ["N", 0.828, 0.9528, 0.4567], ["N", 0.5754, 0.5884, 0.3712], ["O", 0.6133, 0.3303, 0.7781], ["Sr", 0.547, 0.8618, 0.7892], ["Sr", 0.4517, 0.5738, 0.2984], ["H", 0.0609, 0.6456, 0.1853], ["H", 0.7238, 0.7632, 0.2451], ["H", 0.3355, 0.8841, 0.1874], ["H", 0.0264, 0.1458, 0.2054], ["H", 0.5465, 0.44, 0.9255], ["H", 0.0802, 0.8501, 0.9136], ["H", 0.7468, 0.0303, 0.863], ["H", 0.4203, 0.2986, 0.8805]]}, "definitions": "The barrier for holes is the channel's valence edge less the insulator's, and that for electrons is the insulator's conduction edge less the channel's. By our own rule, the glass's valence edge passes over one filled level for every 20 anions, which in oxides usually puts it 0.2 to 0.7 eV under the highest, and with nitrogen can put it further. Its conduction edge passes over up to as many empty levels that are spread over fewer than ten atoms.", "notes_on_the_results": {"why_null": "Most of this design's stacks have no gap, so charge can cross their interfaces and pin the line-up. The mean barriers are left null, as are those of each stack with no gap."}, "run_times": ["r²SCAN and HSE06 on the channel in our DFT code, 2 runs (3 to 12 atoms): 22 to 28 s each on 16 vCPUs (AMD EPYC, Intel Xeon).", "melt, quench and vibrations of the glass with PET-MAD, 6 runs (102 atoms): 2,215 to 2,663 s each on 4 vCPUs (AMD EPYC).", "r²SCAN relaxation of the glass in our DFT code, 5 runs (102 atoms): 178 to 888 s each on 16 vCPUs (AMD EPYC, Intel Xeon).", "levels of the glass in our DFT code, once with HSE06 and twice with dielectric-dependent PBE0, 5 runs (102 atoms): 378 to 586 s each on 16 vCPUs (AMD EPYC, Intel Xeon).", "r²SCAN relaxation of the glass in our DFT code, with no result: 641 s on 16 vCPUs (AMD EPYC).", "melt and quench of the film with PET-MAD, 16 runs (125 atoms): 1,751 to 2,594 s each on 4 vCPUs (AMD EPYC).", "relaxation of the sheet on the film with PET-MAD and D3, 16 runs (161 atoms): 197 to 983 s each on 4 vCPUs (AMD EPYC, Intel Xeon).", "r²SCAN+rVV10 relaxation of the stack in our DFT code, 16 runs (161 atoms): 87 to 239 s each on 16 vCPUs (AMD EPYC, Intel Xeon)."]}